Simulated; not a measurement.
{"formula": "Zr3InN", "space_group": "Pmmm", "property": "plasma frequency and Fermi velocity", "method": {"name": "r²SCAN", "program": "The DFT code and BoltzTraP2 26.3.1", "known_error": "In our tests on 28 metals, its plasma frequencies missed the measured ones by 13% in the median and were mostly too high, most of all in the magnets Fe and FeSn, at 1.7 and 2.6 times the measured."}, "notes": ["BoltzTraP2 interpolated the bands from 880 irreducible k-points. The sums over the Fermi surface are at 300 K, without spin–orbit coupling. The plasma frequency is Drude's, unscreened. All electrons are taken to have one mean free path λ, which isn't calculated. Correlations that make electrons heavier are left out."], "values": {"plasma_frequency_eV": 3.34, "rms_fermi_velocity_1e5_m_per_s": 3.47, "resistivity_times_mean_free_path_1e-16_ohm_m2": 16.6, "lowest_plasma_frequency_eV": 2.6, "highest_plasma_frequency_eV": 4.38, "resistivity_times_mean_free_path_along_best_axis_1e-16_ohm_m2": 10.9, "resistivity_times_mean_free_path_along_worst_axis_1e-16_ohm_m2": 24.5}, "structure": {"cell": {"a": 3.341, "b": 4.387, "c": 6.394}, "sites": [["Zr", "1a", 0, 0, 0], ["Zr", "2t", 0.5, 0.5, 0.2396], ["In", "1c", 0, 0, 0.5], ["N", "1e", 0, 0.5, 0]], "relaxed_in": "r²SCAN", "starting_structure": "a calculated one from the Alexandria database"}, "ground_state": {"method": "r²SCAN", "program": "dft", "energy_above_hull_meV_per_atom": 78, "magnetic_order": "none"}, "notes_on_the_results": {"notes": ["The plasma frequency is 4.38 eV along a, 2.74 along c and 2.60 along b, with a root mean square of 3.34. On their own k-mesh, these sums have 0.67 states per eV and atom at the Fermi level.", "The resistivity times λ is 10.9 × 10⁻¹⁶ Ω m² along a, 20.6 along c and 24.5 along b, with a harmonic mean of 16.6.", "The remaining notes are on the crystal's structure and ground state.", "The crystal lies 78 meV per atom above another structure of this formula, one built by analogy with a form of Zr₃AlN, in space group Cmcm."]}, "run_times": {"this_property": ["r²SCAN single point with band energies, 4 runs (5 atoms, 490 k-points): from 10 s (bands at 150 k-points) to 16 s (bands at 320 k-points) on 4 vCPUs (AMD EPYC), summing to 54 s.", "r²SCAN single point with band energies (5 atoms, 490 k-points, bands at 880 k-points): 8 s on 16 vCPUs (AMD EPYC).", "BoltzTraP2, band interpolation and Boltzmann transport, 3 runs (5 atoms, 4 bands): from 4 s (150 irreducible k-points) to 5 s (880 irreducible k-points) on 4 vCPUs (AMD EPYC), summing to 13 s.", "Together these used 6.6 vCPU-minutes."]}}